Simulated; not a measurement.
{"material": "amorphous Al₄₉Zn₄₀Si₁₁ oxide", "family": "silicate glasses and oxynitrides", "design": {"base": "Al", "second": "Zn", "second_percent": 40, "third": "Si", "third_percent": 11, "fourth": null, "fourth_percent": 0, "nitrogen": 0}, "nominal_atomic_percent": {"Al": 20.81, "O": 57.54, "Si": 4.67, "Zn": 16.99}, "method": "The learned potential PET-MAD-S 1.6 cooled 6 melts of about 100 atoms (starting temperature 3200 to 3500 K) at 70 to 78 K/ps, with its pressure corrected to DFT's, to 45% of their starting temperature, and then to 300 K in a few ps. r²SCAN+rVV10 then relaxed each glass's atoms and volume at 0 K. Springs kept the hot anions from pairing. So fast a quench leaves more disorder than a real glass has, and the composition may really crystallise or unmix. VASP then calculated the cells in r²SCAN+rVV10 at one k-point, without spin. A cell counts as relaxed if no force is over 0.15 eV/Å. A learned potential proposes how the ions follow a strain or a field, and directions in which it slides are pinned. That can leave one cell's modulus a fifth too high. The moduli are Voigt's averages, an upper bound. Neighbours are counted within 1.32 times the cation's usual distance to its three nearest anions, and their means are over the cations. The mean bond length averages each kind of bond's median. The formation energy is from the elements' crystals and molecules, whose runs had their own cutoff and k-meshes, with no correction. The electrons' responses are plain r²SCAN's. The spectrum is of independent electrons on a finer mesh, with the empty bands raised by HSE06's shift. Tauc's line is fitted where α is 30,000 to 200,000 per cm, and no gap is given where it ends well below the cells' lowest transitions. The index is at 633 nm, from ε∞ in a finite field, with that spectrum's dispersion.", "check_against_measurements": {"summary": "Against measurements on dense films and bulk glasses of oxides and oxynitrides, this method's mean error, and its root-mean-square error in a change, were: density 1% low and 5% (45 cases); Young's modulus 18% low and 21% (29 cases); index 1% high and 3% (34 cases); dielectric constant κ 3% low and 37% (76 cases); Tauc gap 13% low and 23% (31 cases, and 1 with no value). Over amorphous materials of all sorts, they were 1% high and 2% for 50 bond lengths, and 1% high and 13% for 53 coordination numbers. No formation energy or thermal conductivity was compared.", "properties": {"density": {"bar": "met", "least_change_taken_as_resolved": "12%"}, "Young's modulus": {"bar": "missed, with an error in a change of 21% (23% among films), against a bar of 11% and 64% for predicting no change", "least_change_taken_as_resolved": "26%"}, "refractive index": {"bar": "missed, with an error in a change of 4.1% among films, against a bar of 3.5% and 19% for predicting no change", "least_change_taken_as_resolved": "7%"}, "dielectric constant κ": {"bar": "missed, with an error in a change of 37% (45% among films), against a bar of 15% and 90% for predicting no change", "least_change_taken_as_resolved": "57%"}, "Tauc gap": {"bar": "missed, with an error in a change of 23%, against a bar of 9% and 39% for predicting no change", "least_change_taken_as_resolved": "26%"}, "mean bond length": {"bar": "missed, with an error in a change of 2.7% among films, against a bar of 2% and 22% for predicting no change", "least_change_taken_as_resolved": "4%"}, "mean coordination number": {"bar": "missed, with an error in a change of 13% (15% among films), against a bar of 10% and 69% for predicting no change", "least_change_taken_as_resolved": "17%"}}}, "density_g_per_cm3": {"mean": 3.807, "standard_error": 0.077, "cells": 6}, "youngs_modulus_gpa": {"mean": 107.585, "standard_error": 4.287, "cells": 6}, "refractive_index": {"mean": 1.729, "standard_error": 0.006, "cells": 4}, "static_dielectric_constant": {"mean": 9.238, "standard_error": 0.297, "cells": 4}, "mean_coordination": {"mean": 4.22, "standard_error": 0.064, "cells": 6}, "mean_bond_length_angstrom": {"mean": 1.85, "standard_error": 0.01, "cells": 6}, "formation_energy_ev_per_atom": {"mean": -2.612, "standard_error": 0.009, "cells": 6}, "reuss_lower_bound_on_youngs_modulus_gpa": 99.294, "neighbours": {"Al": {"O": {"number": 4.339, "median_distance_angstrom": 1.784}}, "O": {"Al": {"number": 1.564, "median_distance_angstrom": 1.784}, "Si": {"number": 0.326, "median_distance_angstrom": 1.631}, "Zn": {"number": 1.227, "median_distance_angstrom": 1.991}}, "Si": {"O": {"number": 4.0, "median_distance_angstrom": 1.631}}, "Zn": {"O": {"number": 4.137, "median_distance_angstrom": 1.991}}}, "notes_on_the_results": {"remarks": ["HSE06's highest filled and lowest empty levels at Γ, which may be a defect's, lie 4.15, 4.21, 4.32, 4.15 eV apart in the cells. It puts the six levels on each side of the gap 1.31 eV further apart, on average, than r²SCAN does.", "No Tauc gap is given, since the fitted line ends below the cells' lowest transitions.", "The cells' own indices are 1.725, 1.743, 1.715, 1.734, and those cells' mean density is 3.823 g/cm³."]}, "run_times": ["melt and quench on the learned potential PET-MAD-S 1.6 (with VASP's single points, to correct its pressure), 6 runs (97 to 103 atoms): 1,579 to 5,107 s each on 16 vCPUs (AMD EPYC, Intel Xeon).", "r²SCAN+rVV10 relaxation in VASP, 6 runs (97 to 103 atoms): 824 to 1,642 s each on 16 vCPUs (AMD EPYC).", "r²SCAN response to a field in VASP, 4 runs (97 to 101 atoms): 659 to 2,387 s each on 16 vCPUs (AMD EPYC, Intel Xeon).", "r²SCAN+rVV10 force constants in VASP, 4 runs (97 to 101 atoms): 843 to 1,770 s each on 16 vCPUs (AMD EPYC, Intel Xeon).", "r²SCAN+rVV10 elastic constants in VASP, 6 runs (97 to 103 atoms): 1,643 to 2,193 s each on 16 vCPUs (AMD EPYC, Intel Xeon).", "HSE06 levels in VASP, 4 runs (97 to 101 atoms): 109 to 265 s each on 16 vCPUs (AMD EPYC, Intel Xeon).", "r²SCAN optical spectrum in VASP, 4 runs (97 to 101 atoms): 1,054 to 1,271 s each on 16 vCPUs (AMD EPYC)."]}